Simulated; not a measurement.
{"formula": "SrAu2P4", "space_group": "Fddd", "property": "surface energy and band edges", "of": {"face": "(0 1 3)", "termination": "P, with P at 0.20 Å and SrAu2 at 0.90 Å beneath it as cut"}, "method": {"name": "r²SCAN on a slab, with HSE06 for the band edges that are marked so", "program": "dft", "known_error": "In our tests on ten faces, ionisation energies were on average 0.4 eV off in HSE06 and 0.8 in r²SCAN, and up to 1.1 and 1.7 too low (MgO), and seven faces' affinities 0.3 and 0.4 eV off on average, and up to 0.9 and 1.2; the surface energy is untested."}, "notes": ["The band edges given are the crystal's own.", "Broken P–P bonds may be left dangling, and a face that rebonds can have a far lower energy and other band edges.", "The surface stress is rough: in our test on one face of a metal, it went from 0.8 to 1.9 N/m with the mesh and the thickness.", "The slab is bare and stoichiometric. A learned potential (PET-OMat) chose its cut and starting positions, from which r²SCAN relaxed it, with its middle held. A reconstruction may have been missed.", "The values leave out spin–orbit coupling."], "caution": "Some of these results are doubtful; see the notes after them.", "values": {"surface_energy_J_per_m2": 0.59, "ionisation_energy_eV": 4.29, "electron_affinity_eV": 4.13, "ionisation_energy_hse06_eV": 4.43, "electron_affinity_hse06_eV": 4.04, "work_function_eV": 4.53, "gap_at_face_eV": 0.0, "tensile_surface_stress_averaged_over_directions_N_per_m": 0.6, "outer_atoms_move_out_from_slab_middle_A": {"P": -0.24}}, "structure": {"origin_choice": 2, "cell": {"a": 6.182, "b": 9.184, "c": 21.999}, "sites": [["Sr", "8a", 0.125, 0.125, 0.125], ["Au", "16g", 0.125, 0.125, 0.2949], ["P", "32h", 0.0551, 0.014, 0.5476]], "relaxed_in": "r²SCAN", "starting_structure": "a calculated one, made by putting other elements into a structure from the Materials Project or the Crystallography Open Database and relaxing it with the learned potential PET-OMat", "slab": {"atoms": 84, "thickness_A": 17.2, "surface_cell": {"a": 6.18, "b": 17.63, "gamma": 90.0}}}, "ground_state": {"method": "r²SCAN", "program": "dft", "energy_above_hull_meV_per_atom": 22, "magnetic_order": "none"}, "notes_on_the_results": {"notes": ["Relaxing forms new P–P bonds of 2.16 Å in place of severed ones.", "The face has states of its own at the Fermi level. Moments or a larger reconstruction could open a gap and lower the energy.", "In the slab's middle the Fermi level lies 0.2 eV under the crystal's gap. In a thick crystal, charge would pass between the face and the inside and bend the bands, so the ionisation energy and the affinity may be too low by about as much.", "HSE06 was run on a mesh that is coarse for a slab with no gap, so its band edges are less sure.", "The cut breaks 5.5 P–P (2.21 to 2.22 Å) and 3.7 Sr–P (3.32 Å) bonds per nm², besides 7.3 Sr–Au (3.28 to 3.74 Å) contacts, for the two new faces together.", "Another cut of this face gives 0.65 J/m².", "The remaining notes are on the crystal's structure and ground state.", "In r²SCAN, a gap as narrow as this crystal's is often half the real one, or less."]}, "run_times": {"this_property": ["The learned potential PET-OMat, first guess at the structure, which DFT may not use (14 atoms): 9 s on 4 vCPUs (Intel Xeon).", "The learned potential PET-OMat, screening and relaxations of candidate slabs, 3 runs (at most 128 atoms): from 1.9 min (1 face) to 12 min (13 faces) on 16 vCPUs, summing to 16 min.", "r²SCAN relaxation in a fixed cell (28 atoms, 12 k-points, cell with vacuum, 5 steps): 4 s on one H100 GPU.", "r²SCAN relaxation in a fixed cell, 8 runs (cell with vacuum): from 45 s (56 atoms, 12 k-points, 5 steps) to 3.3 min (56 atoms, 8 k-points, 17 steps) on 16 vCPUs, summing to 15 min.", "r²SCAN single point, 4 runs: from 29 s (28 atoms, 6 k-points, cell with vacuum) to 54 s (28 atoms, 80 k-points) on 4 vCPUs, summing to 2.9 min.", "r²SCAN single point, 10 runs: from 11 s (56 atoms, 3 k-points, cell with vacuum) to 3.3 min (84 atoms, 36 k-points, cell with vacuum) on 16 vCPUs, summing to 11 min.", "r²SCAN single point with band energies, 2 runs (cell with vacuum): 94 s (56 atoms, 20 k-points, bands at 14 k-points) and 4.5 min (84 atoms, 10 k-points, bands at 17 k-points) on 16 vCPUs (Intel Xeon).", "r²SCAN single point with band energies, 2 runs (14 atoms, bands at 1 k-point): 13 s (75 k-points) and 15 s (72 k-points) on 4 vCPUs (Intel Xeon).", "HSE06 single point with band energies, 3 runs (14 atoms, 75 k-points): from 43 s (bands at 5 k-points) to 61 s (bands at 16 k-points) on 16 vCPUs (AMD EPYC), summing to 2.6 min.", "HSE06 single point, 3 runs (cell with vacuum): from 92 s (28 atoms, 6 k-points) to 8.6 min (56 atoms, 8 k-points) on 16 vCPUs (Intel Xeon), summing to 15 min.", "Together these used 18 vCPU-hours and 4 s of an H100.", "These runs were for 4 cuts of its faces together."]}}